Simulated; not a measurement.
{"subject": "A step of wet etching: the B–O bond of B(OH)₂–OSi(OH)₃, attacked in water by F⁻, with 6 further water molecules", "context": "The cluster is a free molecule that stands for one site of borosilicate glass, with no lattice to hold it. The etchant is met in ammonium fluoride and buffered HF. Clusters and etchants are crossed systematically, so this needn't be a workable etch, and one step's rate isn't a film's etch rate.", "cluster_smiles": "O[Si](O)(O)[O:2][B:1](O)O", "etchant_smiles": "[F-:3]", "numbered_atoms": "1 is the centre, 2 leaves it, and 3 or an atom like it attacks. Protons on N, O, S and halogens are free to move, so the names are of the starting forms.", "total_charge": -1, "method": {"search": "A learned potential (OrbMol-v2), with a correction for the solvent that we fitted to DFT, searched at random for the complexes, intermediates and saddles, with protons passing directly or by way of the other molecules. It kept only paths on which the named etchant breaks the named bond, though a water may bind the centre too, and which leave the cluster's other bonds whole. So an attack by another of the molecules, on another bond or on a capping group may be faster. Most of that search ran on a quicker network that we taught to copy the potential, which then refined the lowest. All structures are closed shells, so no path by way of radicals, or of the solid's own electrons and holes, was searched.", "structures_and_vibrations": "B3LYP-D4 in PySCF, in a C-PCM continuum of water with SMD's radii (but at least 2 Å for metals), then converged the lowest candidates, followed each saddle downhill to both its ends by relaxations in short steps, and gave the vibrations, by differences of its forces. Its basis is def2-SVP on H to F, and def2-TZVP on heavier atoms without the main groups' f functions, with diffuse functions on N, chalcogens and halogens. Every structure, vibration and energy here is from DFT or beyond. ", "energies": "Final energies are single points by PySCF, in the def2-TZVPD basis with density fitting, in SMD's continuum of water at 25 °C, with SMD18's radii for Br and I and at least 2 Å for each metal. Elements past Kr have def2's scalar-relativistic core potentials, and there is no other relativity, no spin–orbit coupling and no counterpoise correction. The second continuum is C-PCM, with 1.2 times the van der Waals radii (1.32 Å for H, and at least 2.4 Å for metals) and no surface tensions. The values in a vacuum are on the same structures. There most ions with two or more negative charges don't bind their last electrons, which only the basis holds in. CCSD(T) is a composite estimate of its basis limit in a vacuum, with ωB97M-V's solvation energy added: Hartree–Fock in quadruple zeta, MP2's correlation extrapolated from triple and quadruple zeta (both by PySCF), and Psi4's DLPNO-CCSD(T) less its local MP2 in triple zeta, with its normal cut-offs, but for a tight one on pairs and looser ones on triples. The bases are jun-cc-pV(n+d)Z for H, B to F and Al to Cl, cc-pwCVnZ for the d block, and aug-cc-pwCVnZ less its highest diffuse shell for the heavier p block, with core potentials from Cu on. The d block's outer cores and the heavier p block's d shells are correlated, and other cores are frozen. On 14 small reactions of ours, the local approximation was 0.014 eV (0.6% of their mean size) from canonical CCSD(T) on average, and at most 0.04 eV (3%), and bound every complex a little too weakly.", "charges_and_bond_orders": "Charges, Wiberg's bond orders (both in intrinsic atomic orbitals) and frontier levels are ωB97M-V's in SMD. Atoms are numbered by their lines in that point's own structure, and angles are in degrees.", "free_energies": "A free energy adds to each method's energy the zero-point and thermal terms of a rigid rotor and harmonic oscillator, with Grimme's free-rotor entropy for soft modes, at 1 mol/L. Each state is the lowest arrangement that was found for it, with no symmetry number or entropy of conformers, so values are for one bond. Changes of conformer and of hydrogen bonds, the moves of protons away from an intermediate's centre or within the reactants' and products' complexes, and a metal's uptake of water are all taken to be fast.", "barriers_and_rates": "The barrier is the largest rise in free energy along the path, from the separate reactants, their complex, or any intermediate that is reached before that rise's top. B3LYP-D4, with estimated thermal terms, judges which minima off the path are so reached. But where such a minimum seemed deep enough to raise the barrier, and its way in lay within about 30 kJ/mol of that top, ωB97M-V at 25 °C settles it for all methods. Every method's barrier is along the path that is lowest by ωB97M-V, which needn't be its own lowest. Rates are Eyring's, with no tunnelling or recrossing. The continuum is that of pure water at 25 °C at every temperature, which is a rough stand-in for a hot or concentrated bath, and its own entropy is counted in the energy. Bringing molecules together costs a gas's entropy here, so a barrier from the separate reactants probably grows too fast with temperature, by roughly 15 kJ/mol in 100 K, and these rates give no reliable activation energy."}, "known_errors": "These calculations missed their check against measurements, in every method. On 31 measured rates of molecules in water, ωB97M-V's barriers are 13 kJ/mol (17%) off on average, which is over a hundredfold in rate. It orders 49 of 53 clearly different pairs of molecules' rates rightly, but its differences are about as far off as the measured ones are large. Against 19 etch rates of Si, Ge and their compounds, each taken as one site's barrier, it's 27 kJ/mol (30%) off, and orders only 16 of 21 clear pairs rightly, so it doesn't predict selectivities. Its 22 activation energies are 30 kJ/mol (51%) too low on average. No molecule tested an oxidation, fluoride's attack on Si, or any bond of Si or Ge but Si–O, and nothing tested HfO₂, ZrO₂, a low-k film or any III–V compound but AlN. For four reactions of fluoroborates, ωB97M-V's barriers are 16 kJ/mol (17%) off on average. In our own tests, three new searches in place of the one, with an earlier and less thorough way of following them up, moved 102 barriers by 4 kJ/mol (6%) on average, 13 of them by over 10, and by at most 26. Converging and vibrating the structures again in a triple-zeta basis on every atom moved 21 smaller cases' barriers by 1.2 kJ/mol (1.4%) on average, and by at most 4. The forces leave out the grid's response. Adding it, on a finer grid, moved 34 structures' free energies by 0.3 kJ/mol on average (0.4% of a typical barrier), and by at most 3.", "separate_reactants": {"about": "The zero of every level is the cluster alone at 1 mol/L, and the etchant together with its waters at 1 mol/L, each in the continuum. The etchant's waters are arranged as in a further search, for forms with fewer hydrogen bonds, whose softer vibrations lower the free energy. ", "cluster": {"centre": "B2", "centre's_charge": 0.99, "centre's_neighbours": [{"atoms": "B2–O4", "group": "O(Si), which leaves", "length_ang": 1.375, "bond_order": 0.94, "charge": -0.89, "hydrogen_bonds_accepted": 0}, {"atoms": "B2–O1", "group": "OH", "length_ang": 1.367, "bond_order": 1.01, "charge": -0.75, "hydrogen_bonds_accepted": 0, "angle_from_the_leaving_atom": 121}, {"atoms": "B2–O3", "group": "OH", "length_ang": 1.369, "bond_order": 1.0, "charge": -0.75, "hydrogen_bonds_accepted": 0, "angle_from_the_leaving_atom": 119}], "highest_filled_eV": -11.565, "lowest_empty_eV": 0.49}, "etchant_with_its_waters": {"molecules": "F⁻ + 6 H₂O", "highest_filled_eV": -11.14, "imaginary_modes_counted_as_real_per_cm": ["4i"]}}, "mechanism": "associative: the centre takes a new group, and the bond breaks afterwards", "lowest_path_found": [{"point": "the reactants' complex", "molecules": "BSiH₅O₆ + F⁻ + 6 H₂O", "free_energy_at_25_C_kJ_per_mol": {"ωB97M-V": 20.6, "PBE0-D3(BJ)": 10.2, "r²SCAN-D4": 7.0, "LC-ωPBE-D3(BJ)": 25.3, "ωB97M-V in C-PCM": 3.9}, "energy_without_thermal_terms_by_ωB97M-V_kJ_per_mol": -78.8, "centre": "B6", "centre's_charge": 0.94, "centre's_neighbours": [{"atoms": "B6–O5", "group": "O(Si), which leaves", "length_ang": 1.368, "bond_order": 0.96, "charge": -0.87, "hydrogen_bonds_accepted": 0}, {"atoms": "B6–O7", "group": "OH", "length_ang": 1.385, "bond_order": 0.96, "charge": -0.72, "hydrogen_bonds_accepted": 1, "angle_from_the_leaving_atom": 115}, {"atoms": "B6–O8", "group": "OH", "length_ang": 1.357, "bond_order": 1.07, "charge": -0.77, "hydrogen_bonds_accepted": 0, "angle_from_the_leaving_atom": 125}]}, {"point": "saddle 1", "what": "Between the two ends of its descents, B6–F9 forms.", "unstable_mode_per_cm": "223i", "that_mode_mostly_changes": ["B6–F9"], "free_energy_at_25_C_kJ_per_mol": {"ωB97M-V": 43.7, "PBE0-D3(BJ)": 39.9, "r²SCAN-D4": 31.9, "LC-ωPBE-D3(BJ)": 53.4, "ωB97M-V in C-PCM": 26.9}, "energy_without_thermal_terms_by_ωB97M-V_kJ_per_mol": -56.1, "centre": "B6", "centre's_charge": 0.92, "centre's_neighbours": [{"atoms": "B6–O5", "group": "O(Si), which leaves", "length_ang": 1.384, "bond_order": 0.91, "charge": -0.88, "hydrogen_bonds_accepted": 0}, {"atoms": "B6–O7", "group": "OH", "length_ang": 1.384, "bond_order": 0.98, "charge": -0.78, "hydrogen_bonds_accepted": 0, "angle_from_the_leaving_atom": 123}, {"atoms": "B6–O8", "group": "OH", "length_ang": 1.402, "bond_order": 0.91, "charge": -0.73, "hydrogen_bonds_accepted": 1, "angle_from_the_leaving_atom": 114}, {"atoms": "B6–F9", "group": "F", "length_ang": 2.065, "bond_order": 0.23, "charge": -0.65, "hydrogen_bonds_accepted": 2, "angle_from_the_leaving_atom": 97}]}, {"point": "intermediate 1", "what": "an adduct", "molecules": "BSiH₅O₆F⁻ + 6 H₂O", "free_energy_at_25_C_kJ_per_mol": {"ωB97M-V": 9.2, "PBE0-D3(BJ)": 5.8, "r²SCAN-D4": 0.9, "LC-ωPBE-D3(BJ)": 17.5, "ωB97M-V in C-PCM": -7.6}, "energy_without_thermal_terms_by_ωB97M-V_kJ_per_mol": -92.0, "centre": "B6", "centre's_charge": 0.92, "centre's_neighbours": [{"atoms": "B6–O5", "group": "O(Si), which leaves", "length_ang": 1.448, "bond_order": 0.79, "charge": -0.91, "hydrogen_bonds_accepted": 0}, {"atoms": "B6–O7", "group": "OH", "length_ang": 1.457, "bond_order": 0.8, "charge": -0.8, "hydrogen_bonds_accepted": 1, "angle_from_the_leaving_atom": 115}, {"atoms": "B6–O8", "group": "OH", "length_ang": 1.462, "bond_order": 0.79, "charge": -0.77, "hydrogen_bonds_accepted": 1, "angle_from_the_leaving_atom": 107}, {"atoms": "B6–F9", "group": "F", "length_ang": 1.483, "bond_order": 0.64, "charge": -0.52, "hydrogen_bonds_accepted": 1, "angle_from_the_leaving_atom": 108}]}, {"point": "saddle 2", "what": "Between the two ends of its descents, B6–O5 breaks.", "unstable_mode_per_cm": "121i", "that_mode_mostly_changes": ["O5–B6"], "free_energy_at_25_C_kJ_per_mol": {"ωB97M-V": 65.6, "PBE0-D3(BJ)": 60.1, "r²SCAN-D4": 51.5, "LC-ωPBE-D3(BJ)": 76.5, "ωB97M-V in C-PCM": 49.7}, "energy_without_thermal_terms_by_ωB97M-V_kJ_per_mol": -27.6, "centre": "B6", "centre's_charge": 0.98, "centre's_neighbours": [{"atoms": "B6–O5", "group": "O(Si), which leaves", "length_ang": 2.284, "bond_order": 0.17, "charge": -1.01, "hydrogen_bonds_accepted": 2}, {"atoms": "B6–O7", "group": "OH", "length_ang": 1.364, "bond_order": 1.02, "charge": -0.77, "hydrogen_bonds_accepted": 0, "angle_from_the_leaving_atom": 99}, {"atoms": "B6–O8", "group": "OH", "length_ang": 1.376, "bond_order": 0.97, "charge": -0.75, "hydrogen_bonds_accepted": 1, "angle_from_the_leaving_atom": 99}, {"atoms": "B6–F9", "group": "F", "length_ang": 1.372, "bond_order": 0.8, "charge": -0.47, "hydrogen_bonds_accepted": 0, "angle_from_the_leaving_atom": 91}]}, {"point": "the products' complex", "molecules": "SiH₄O₄ + BH₃O₃F⁻ + 5 H₂O", "free_energy_at_25_C_kJ_per_mol": {"ωB97M-V": 16.1, "PBE0-D3(BJ)": 12.5, "r²SCAN-D4": 7.2, "LC-ωPBE-D3(BJ)": 21.8, "ωB97M-V in C-PCM": 6.5}, "energy_without_thermal_terms_by_ωB97M-V_kJ_per_mol": -76.8, "centre": "B6", "centre's_charge": 0.93, "centre's_neighbours": [{"atoms": "B6–O5", "group": "OH(Si), which leaves", "length_ang": 4.029, "bond_order": 0, "charge": -0.94, "hydrogen_bonds_accepted": 0}, {"atoms": "B6–O7", "group": "OH", "length_ang": 1.482, "bond_order": 0.73, "charge": -0.75, "hydrogen_bonds_accepted": 2}, {"atoms": "B6–O8", "group": "OH", "length_ang": 1.454, "bond_order": 0.81, "charge": -0.77, "hydrogen_bonds_accepted": 1}, {"atoms": "B6–F9", "group": "F", "length_ang": 1.476, "bond_order": 0.65, "charge": -0.52, "hydrogen_bonds_accepted": 1}, {"atoms": "B6–O14", "group": "OH", "length_ang": 1.444, "bond_order": 0.82, "charge": -0.76, "hydrogen_bonds_accepted": 1}], "imaginary_modes_counted_as_real_per_cm": ["19i"]}], "barrier": {"at_25_C_kJ_per_mol": {"ωB97M-V": 65.6, "PBE0-D3(BJ)": 60.1, "r²SCAN-D4": 51.5, "LC-ωPBE-D3(BJ)": 76.5, "ωB97M-V in C-PCM": 57.3}, "range_over_the_methods_kJ_per_mol": 25.0, "that_range_as_percent_of_ωB97M-V's_barrier": 38, "by_ωB97M-V_it_runs": "from the separate reactants to saddle 2", "its_parts_by_ωB97M-V_kJ_per_mol": {"energy_in_a_vacuum": -120.2, "the_continuum": 92.7, "zero_point_energy": 19.3, "thermal_enthalpy": -12.1, "minus_T_times_entropy": 85.9}, "the_same_rise_by_the_structures'_B3LYP-D4_kJ_per_mol": 53.7}, "rates": [{"celsius": 25, "barrier_by_ωB97M-V_kJ_per_mol": 65.6, "log10_of_the_rate_per_second_with_1_mol_per_L_of_etchant": {"ωB97M-V": 1.3, "PBE0-D3(BJ)": 2.3, "r²SCAN-D4": 3.8, "LC-ωPBE-D3(BJ)": -0.6, "ωB97M-V in C-PCM": 2.8}, "log10_of_the_dilute_rate_constant_from_the_separate_reactants_by_ωB97M-V_L_per_mol_s": 1.3}, {"celsius": 80, "barrier_by_ωB97M-V_kJ_per_mol": 80.3, "log10_of_the_rate_per_second_with_1_mol_per_L_of_etchant": {"ωB97M-V": 1.0, "PBE0-D3(BJ)": 1.8, "r²SCAN-D4": 3.1, "LC-ωPBE-D3(BJ)": -0.6, "ωB97M-V in C-PCM": 3.3}}], "net_reaction": {"about": "That bond's reaction with the neutral reagent, between separate molecules in the continuum with no explicit water, each at 1 mol/L but for water, which is pure. Against eight measured equilibria, ωB97M-V's net reactions are 28 kJ/mol (109%) too favourable for the four in which HF replaces a borate's OH, and 6 (47%) off on average for the rest. Against the NBS tables (Wagman et al., J. Phys. Chem. Ref. Data 11, Suppl. 2, 1982), ωB97M-V in SMD hydrates a lone HF 14 kJ/mol (43%) too weakly, and a water 4 kJ/mol (16%) too strongly, which by itself makes the side with HF too high.", "smiles": "F + OB(O)O[Si](O)(O)O >> OB(O)F + O[Si](O)(O)O", "free_energy_at_25_C_kJ_per_mol": {"ωB97M-V": -24.8, "PBE0-D3(BJ)": -24.6, "r²SCAN-D4": -27.4, "LC-ωPBE-D3(BJ)": -23.5, "CCSD(T)": -23.3, "ωB97M-V in C-PCM": -20.8}, "energy_without_thermal_terms_by_ωB97M-V_kJ_per_mol": -15.8}, "other_saddles_or_held_points": {"about": "These are the structures' own B3LYP-D4 energies, with no thermal terms, above the reactants' complex. None is on the paths above.", "list": [{"between": ["intermediate 1", "an adduct"], "is_a_saddle": true, "energy_kJ_per_mol": 57.7, "changing_bonds_ang": ["O–H 1.21", "O–H 1.21"]}, {"between": ["the products' complex", "an adduct"], "is_a_saddle": true, "energy_kJ_per_mol": 69.9, "changing_bonds_ang": ["O–B 2.00"]}]}, "starts_in_the_search": 9146, "series": ["B–OSi(OH)₃, with OH or F on the centre, in which what changes is the number of F groups on the centre", "B(OH)₂ bound to a bridge, in which what changes is the group that leaves", "B(OH)₂–OSi(OH)₃ with each etchant"], "structures_ang": {"the separate cluster": ["O 2.422 1.452 0.560", "B 1.533 0.458 0.258", "O 1.956 -0.838 0.142", "O 0.203 0.745 0.060", "Si -1.135 -0.137 -0.262", "O -1.400 -1.011 1.094", "O -0.992 -1.056 -1.603", "O -2.360 0.864 -0.652", "H 2.009 2.328 0.617", "H 2.907 -0.954 0.293", "H -2.158 -1.614 1.121", "H -0.351 -1.783 -1.606", "H -2.633 1.546 -0.021"], "the reactants' complex": ["O -1.005 1.805 -2.305", "Si -1.342 0.409 -1.545", "O -2.238 -0.506 -2.551", "O -2.124 0.745 -0.141", "O 0.058 -0.349 -1.165", "B 0.757 -1.524 -1.118", "O 2.127 -1.381 -0.973", "O 0.210 -2.763 -1.196", "F -2.333 -2.733 -1.297", "O 0.810 3.119 -0.803", "O 1.245 0.788 2.214", "O -0.744 2.591 1.457", "O -2.472 -1.592 1.089", "O 2.720 1.165 -0.069", "O 0.046 -1.706 2.238", "H -0.322 2.367 -1.844", "H -2.388 -1.426 -2.175", "H -2.320 -0.065 0.417", "H 2.649 0.262 -0.456", "H -0.796 -2.780 -1.252", "H 0.283 3.079 0.031", "H 1.532 2.471 -0.648", "H 1.768 0.955 3.013", "H 1.862 0.935 1.454", "H -0.064 1.994 1.845", "H -1.323 1.979 0.951", "H -2.454 -2.120 0.249", "H 2.608 -2.219 -0.903", "H -1.576 -1.699 1.488", "H 3.668 1.356 -0.010", "H 0.505 -0.832 2.197", "H 0.650 -2.328 1.806"], "saddle 1": ["O -0.085 -2.168 0.127", "Si -1.003 -1.149 1.034", "O -2.585 -1.248 0.642", "O -0.881 -1.615 2.593", "O -0.501 0.370 0.794", "B 0.252 1.481 1.134", "O 0.905 1.610 2.347", "O -0.166 2.661 0.501", "F 1.890 1.057 -0.049", "O 1.679 -0.922 3.231", "O 2.578 -1.312 0.724", "O -0.295 -1.557 -2.484", "O -2.747 -0.295 -1.895", "O 0.911 0.818 -2.436", "O -1.497 2.206 -1.846", "H 1.783 -1.811 0.449", "H -2.785 -0.902 -0.269", "H 0.008 -1.470 2.997", "H 1.179 0.756 2.745", "H 0.101 1.368 -2.394", "H 2.169 -1.142 2.392", "H 2.263 -1.145 3.970", "H 2.374 -0.383 0.410", "H 0.339 3.441 0.769", "H 0.025 -2.127 -3.199", "H -0.119 -2.034 -0.858", "H -2.395 0.624 -1.862", "H -1.999 -0.815 -2.261", "H 0.229 -0.705 -2.537", "H 1.310 0.907 -1.523", "H -1.847 3.011 -2.255", "H -1.089 2.488 -0.991"], "intermediate 1": ["O -0.059 -2.009 0.174", "Si -1.029 -1.068 1.131", "O -2.601 -1.231 0.709", "O -0.910 -1.669 2.649", "O -0.606 0.480 1.036", "B 0.499 1.416 1.013", "O 1.625 1.034 0.170", "O -0.036 2.704 0.576", "F 1.001 1.559 2.401", "O 1.591 -0.904 3.501", "O 2.529 -1.597 0.964", "O -0.380 -1.438 -2.444", "O -2.807 -0.166 -1.784", "O 0.809 0.956 -2.426", "O -1.539 2.308 -1.629", "H 1.675 -1.929 0.598", "H -2.810 -0.843 -0.182", "H -0.045 -1.475 3.091", "H 2.038 0.194 0.444", "H -0.005 1.498 -2.354", "H 2.086 -1.256 2.729", "H 1.448 0.035 3.260", "H 3.224 -2.164 0.598", "H 0.675 3.338 0.407", "H -0.085 -2.019 -3.161", "H -0.127 -1.865 -0.806", "H -2.440 0.745 -1.713", "H -2.069 -0.684 -2.173", "H 0.132 -0.584 -2.536", "H 1.167 0.968 -1.498", "H -1.909 3.143 -1.951", "H -1.043 2.527 -0.793"], "saddle 2": ["O 0.476 -2.285 -0.178", "Si -0.442 -1.414 0.912", "O -1.991 -1.943 0.761", "O -0.077 -1.905 2.453", "O -0.208 0.145 0.671", "B 1.961 0.637 0.151", "O 2.561 0.248 1.313", "O 2.098 -0.176 -0.950", "F 1.636 1.956 -0.039", "O -0.620 1.859 2.595", "O -1.491 1.244 -1.296", "O 1.946 1.818 3.433", "O -0.638 -2.192 -2.802", "O 0.427 0.423 -3.002", "O -2.958 -1.101 -1.677", "H 1.219 -1.740 -0.520", "H -2.435 -1.689 -0.086", "H 0.776 -1.603 2.799", "H -1.716 2.161 -1.081", "H 0.635 1.002 -3.750", "H -1.253 1.466 3.214", "H -0.501 1.172 1.861", "H -0.999 0.866 -0.490", "H 1.587 0.129 -1.741", "H 0.980 1.901 3.209", "H 2.298 2.719 3.380", "H -0.271 -2.379 -1.911", "H -0.235 -1.327 -3.032", "H -0.298 0.870 -2.491", "H 2.398 0.863 2.073", "H -2.242 -1.547 -2.187", "H -2.626 -0.179 -1.593"], "the products' complex": ["O 0.461 1.939 -0.476", "Si -1.143 2.084 -0.760", "O -1.299 3.558 -1.475", "O -2.040 2.127 0.601", "O -1.690 0.859 -1.695", "B 1.143 -1.448 0.005", "O 1.591 -0.407 -0.951", "O 1.787 -1.357 1.305", "F 1.480 -2.750 -0.601", "O -1.874 -0.109 2.064", "O 0.057 -0.500 -3.224", "O -0.302 1.055 4.025", "O -0.223 -3.262 -2.748", "O -0.283 -1.350 0.203", "O 1.594 1.291 2.093", "H 0.910 1.071 -0.687", "H -2.192 3.915 -1.586", "H -2.041 1.300 1.163", "H 2.555 -0.384 -1.044", "H 2.720 -1.605 1.259", "H -1.240 -0.601 1.487", "H -1.083 0.397 -2.336", "H 0.737 -0.444 -2.510", "H -0.186 -1.452 -3.203", "H -1.339 0.214 2.827", "H 0.059 0.471 4.709", "H 0.358 -3.165 -1.965", "H -1.080 -3.533 -2.384", "H 1.709 0.342 1.837", "H -0.750 -1.123 -0.613", "H 0.438 1.178 3.373", "H 1.166 1.688 1.309"]}, "run_times": ["search by a learned potential (OrbMol-v2) plus a model of solvation (32 atoms): 968 s on 32 vCPUs (AMD EPYC).", "convergence of saddles, with the descents to their ends, by B3LYP-D4 in C-PCM water, in PySCF, 4 runs (32 atoms): 622 to 1,058 s each on 16 vCPUs (AMD EPYC, Intel Xeon).", "relaxation of the lowest candidates by B3LYP-D4 in C-PCM water, in PySCF, 3 runs (32 atoms): 528 to 578 s each on 16 vCPUs (AMD EPYC, Intel Xeon).", "vibrations by B3LYP-D4 in C-PCM water, in PySCF, 5 runs (32 atoms): 812 to 915 s each on 32 vCPUs (AMD EPYC, Intel Xeon).", "def2-TZVPD single points in PySCF, in four functionals in SMD water, and in ωB97M-V also in C-PCM and a vacuum, 7 runs (32 atoms): 839 to 1,868 s each on 8 vCPUs (AMD EPYC, Intel Xeon).", "search by a learned potential (OrbMol-v2) plus a model of solvation, 2 runs (13 to 19 atoms): 172 to 645 s each on 16 vCPUs (AMD EPYC).", "relaxation of the lowest candidates by B3LYP-D4 in C-PCM water, in PySCF, 5 runs (2 to 19 atoms): 12 to 289 s each on 4 vCPUs (AMD EPYC).", "vibrations by B3LYP-D4 in C-PCM water, in PySCF, 2 runs (13 to 19 atoms): 165 to 385 s each on 16 vCPUs (AMD EPYC).", "search by a learned potential (OrbMol-v2) plus a model of solvation, 3 runs (2 to 9 atoms): 11 to 208 s each on 4 vCPUs (AMD EPYC).", "vibrations by B3LYP-D4 in C-PCM water, in PySCF, 3 runs (2 to 9 atoms): 7 to 62 s each on 4 vCPUs (AMD EPYC).", "def2-TZVPD single points in PySCF, in four functionals in SMD water, and in ωB97M-V also in C-PCM and a vacuum, 5 runs (2 to 19 atoms): 11 to 246 s each on 4 vCPUs (AMD EPYC, Intel Xeon)."]}